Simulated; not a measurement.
{"formula": "Ba2TiOF6", "space_group": "Cc", "property": "point defect", "of": {"defect": "S on F's site", "site": ["F", "4a", 0.0584, 0.4053, 0.1771]}, "method": {"name": "HSE06 supercell at one k-point, with the atoms held where r²SCAN left them after a search in PBEsol, and corrected for its size", "program": "VASP 6.6.1, with our DFT code for the band gap and the permittivities, and pydefect 0.10.1 for the correction", "known_error": "Only two deep acceptors' levels were checked, which were 0.06 and 0.13 eV deeper than measured."}, "notes": ["The remaining notes are on the crystal's structure and ground state.", "In a wide-gap oxide of Ti, V, Nb, Ta, Mo or W, the gap in r²SCAN is typically 0 to 15% below the measured edge of absorption, by our tests."], "caution": "Some of these results are doubtful; see the notes after them.", "structure": {"cell": {"a": 11.411, "b": 9.306, "c": 7.224, "beta": 126.73}, "sites": [["Ba", "4a", 0, 0.1203, 0], ["Ba", "4a", 0.2027, 0.3265, 0.655], ["Ti", "4a", 0.3767, 0.0063, 0.569], ["O", "4a", 0.3723, 0.0632, 0.7934], ["F", "4a", 0.0018, 0.1456, 0.3719], ["F", "4a", 0.0584, 0.4053, 0.1771], ["F", "4a", 0.1872, 0.0863, 0.8903], ["F", "4a", 0.2814, 0.1823, 0.3906], ["F", "4a", 0.3165, 0.4585, 0.0477], ["F", "4a", 0.4769, 0.1687, 0.209]], "relaxed_in": "r²SCAN", "starting_structure": "a measured one from the Crystallography Open Database"}, "values": {"host_band_gap_eV": 5.86, "stable_charges": [3, 2, 1, -1], "further_charges_may_be_stable": true, "transition_levels": [{"charges": "+3/+2", "above_valence_band_eV": 2.26, "below_conduction_band_eV": 3.6}, {"charges": "+2/+1", "above_valence_band_eV": 2.38, "below_conduction_band_eV": 3.48}, {"charges": "+1/-1", "above_valence_band_eV": 3.66, "below_conduction_band_eV": 2.2}]}, "ground_state": {"method": "r²SCAN", "program": "our DFT code", "energy_above_hull_meV_per_atom": 7, "magnetic_order": "none"}, "notes_on_the_results": {"notes": ["Charges from +3 to −1 were calculated, in a supercell of 80 atoms whose images lie 11.4 Å apart. There, at one mean-value k-point, away from Γ, VASP relaxed 17 defect structures with PBEsol, and then, with r²SCAN, the best at each charge that the defect held. A relaxation stops, often at its first step in the second functional, once it is predicted to gain under 4 meV more in the first or 8 meV in the second, and that gain is counted. One that runs out of steps may have up to 50 meV left. The size correction (after Kumagai and Oba) uses a static permittivity of 10.6 to 13.0 by axis. Of three sites it is on the one that is lowest at a charge of −1, by 0.18 and 0.94 eV in PBEsol. Its other charges were started only there, and on another site its levels may differ. Of the six sites that F has, only three were calculated.", "VASP then ran HSE06 on five of the defect's structures and on the perfect cell, with the atoms held. Those are the states that were stable in r²SCAN or might become so, and the hybrid hasn't tested any other charge. The valence-band top is the perfect cell's highest level, moved by r²SCAN's step from its k-point to the true top, and the gap of 5.9 eV is HSE06's by our DFT code.", "As the Fermi level rises through the gap, the defect's charge goes from +3 to +2, then +1, then −1. (+3/+2) lies 2.26 eV above the valence-band top and 3.60 eV below the conduction-band bottom. (+2/+1) lies 2.38 eV above the valence-band top and 3.48 eV below the conduction-band bottom. (+1/−1) lies 3.66 eV above the valence-band top and 2.20 eV below the conduction-band bottom. It takes more than one electron at once (negative U), and there the charge 0 lies 0.41 eV higher.", "Counting from the valence-band top, the study from r²SCAN's energies, in the same gap, has (+3/+2) at 2.02 eV; (+2/+1) at 2.38 eV; (+1/−1) at 3.56 eV.", "At a charge of −1, it has 1 Ti at 2.22 Å and 3 Ba at 2.99 to 3.07 Å, where F had 1 Ti at 1.91 Å and 3 Ba at 2.85 to 3.05 Å, and lies 0.4 Å off the site. At a charge of +1, it has 1 O at 1.69 Å, where F had 1 Ti at 1.91 Å (of which 1 Ti is now 2.32 Å away), and lies 0.7 Å off the site, and one O atom has moved 0.8 Å towards the defect's site. At a charge of +2, with one unpaired electron and 83% of the atoms' spin on one S and one O, it has 1 O at 1.60 Å, where F had 1 Ti at 1.91 Å (of which 1 Ti is now 2.41 Å away), and lies 0.7 Å off the site, and one O atom has moved 0.9 Å towards the defect's site. At a charge of +3, it has 1 O at 1.59 Å and 1 F at 1.78 Å, where F had 1 Ti at 1.91 Å (of which 1 Ti is now 2.91 Å away), and lies 1.1 Å off the site, and one F atom has moved 1.4 Å towards the defect's site.", "At a charge of +3, HSE06 leaves a force of 1.2 eV/Å, net of any in the perfect cell, on an atom, so that state might gain up to some tenths of an eV by relaxing.", "No charge more positive than +3 was calculated, though it may reach one, so a level may be missing. Only the nearest neighbours are listed, so longer bonds may be left out.", "The charge +2 is stable by only 0.06 eV, which is within this method's error, so it may not be stable at all. In such a compound of Ti, HSE06's gap may be too wide as well as too narrow, and the levels' depths err with it."]}, "run_times": {"this_property": ["Our DFT code, r²SCAN single point (20 atoms, 32 k-points): 17 s on 4 vCPUs (AMD EPYC).", "Our DFT code, HSE06 single point with band energies (20 atoms, 18 k-points, bands at 2 k-points): 73 s on 16 vCPUs (AMD EPYC).", "Our DFT code, r²SCAN single point with band energies (20 atoms, 60 k-points, bands at 4 k-points): 47 s on 4 vCPUs (AMD EPYC).", "Our DFT code, r²SCAN DFPT Γ-point phonons, permittivity and Born charges with their ground state (20 atoms, 32 k-points, further k-points of its own for the field's response): 53 s on 16 vCPUs (AMD EPYC).", "pydefect, finite-size charge corrections, 22 runs: 2 to 3 s each on 4 vCPUs, summing to 48 s.", "Its runs, timed or not, include those on the perfect crystal, and the semilocal search for the defect's structures."]}}